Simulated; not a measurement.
{"formula": "PbAlBrCl4", "space_group": "C2/m", "property": "effective masses", "method": {"name": "r²SCAN+rVV10 without spin–orbit coupling or phonons, as the bare bands' conductivity masses, averaged over each edge's carriers at 300 K", "program": "The DFT code and BoltzTraP2 26.3.1", "known_error": "Without spin–orbit coupling, masses in compounds of Tl, Pb, Bi, Po or At can be far off, and in our tests on two lead chalcogenides were about four times the measured ones or more."}, "notes": ["A carrier's mass is the harmonic mean over directions.", "The distance to the next band is the least at one k-point, among the states within 0.1 eV of the edge.", "Spin–orbit coupling on its heavy atoms can change the masses markedly.", "Values are capped at 50 mₑ. A heavier mass is only rough, and the interpolation's noise can make it far too light.", "Coordinates of k are in the reciprocal axes of the conventional cell.", "The remaining notes are on the crystal's structure and ground state.", "Without spin–orbit coupling, the gap in r²SCAN+rVV10 of a halide of Tl or Pb is typically about 10% too narrow.", "With spin–orbit coupling a gap in r²SCAN+rVV10 is usually too narrow, so it needn't be nearer the real one than the gap without."], "values": {"electron_mass_mₑ": 0.77, "electron_masses_by_direction_mₑ": {"along b": 0.27, "at 9° from [101]": 7.5, "at 3° from [10−1]": "over 50"}, "electron_mass_within_layers_mₑ": 0.52, "electron_density_of_states_mass_mₑ": 4.6, "effective_density_of_conduction_states_at_300_K_per_cm3": 2.5e+20, "conduction_bottom_at": "near k = (0.04, 0.51, −0.51)", "distance_to_the_next_conduction_band_eV": 0.07, "hole_mass_mₑ": 2.0, "hole_masses_by_direction_mₑ": {"at 2° from c": 1.4, "along b": 1.5, "at 2° from the normal to the bc plane": 10}, "hole_mass_within_layers_mₑ": 1.7, "hole_density_of_states_mass_mₑ": 3.4, "effective_density_of_valence_states_at_300_K_per_cm3": 1.6e+20, "valence_top_at": "zone-boundary point k = (0.5, 0.5, −0.5)", "distance_to_the_next_valence_band_eV": 0.18}, "structure": {"cell": {"a": 11.539, "b": 9.179, "c": 9.506, "beta": 112.48}, "sites": [["Pb", "4i", 0.0629, 0, 0.2388], ["Al", "4i", 0.3534, 0, 0.6521], ["Br", "4i", 0.1732, 0, 0.0208], ["Cl", "4i", 0.1601, 0, 0.6255], ["Cl", "4i", 0.3434, 0, 0.4219], ["Cl", "8j", 0.0424, 0.3181, 0.2177]], "relaxed_in": "r²SCAN+rVV10", "starting_structure": "a calculated one from the Alexandria database"}, "ground_state": {"method": "r²SCAN+rVV10", "program": "dft", "energy_above_hull_meV_per_atom": 56, "magnetic_order": "none"}, "notes_on_the_results": {"notes": ["Electrons, whose edge lies at a point near k = (0.04, 0.51, −0.51): 0.27 mₑ along b, 7.47 at 9° from [101] and 56 at 3° from [10−1], with a harmonic mean of 0.77. Within the layers the mass runs from 0.27 mₑ along b to 8.27 at 14° from the normal to the ab plane, with a harmonic mean of 0.52. Their density-of-states mass, with all bands and valleys, is 4.61 mₑ. At the edge's own wavevector, the next band lies 0.20 eV higher. Among the states within 0.1 eV of the edge, that vertical distance falls to about 0.07 eV."]}, "run_times": {"this_property": ["r²SCAN+rVV10 single point with band energies, 6 runs (14 atoms, 18 k-points): from 11 s (bands at 44 k-points) to 39 s (bands at 320 k-points) on 16 vCPUs, summing to 1.9 min.", "r²SCAN+rVV10 single point with band energies (14 atoms, 18 k-points, bands at 1 k-point): 6 s on 4 vCPUs (AMD EPYC).", "BoltzTraP2, band interpolation and Boltzmann transport (14 atoms, 7 bands, 834 irreducible k-points): 27 s on 4 vCPUs (Intel Xeon).", "Together these used 33 vCPU-minutes."]}}